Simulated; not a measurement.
{"material": "amorphous BTbO₃ on GaAs", "family": "amorphous insulators on silicon, germanium and other cubic channels", "design": {"channel": "GaAs", "host": "B", "guest": "Tb", "share": 0.5, "nitrogen": 0}, "what": "one periodic stack of amorphous BTbO₃ and GaAs(001), with two interfaces", "formula": "Ga48Tb28As40B28O96", "method": "A stack is periodic, with two abrupt interfaces on GaAs(001), and has no native oxide, interlayer, hydrogen or fixed charge. Both of the channel's faces end in Ga. The insulator has just enough extra anions to take the electrons of the faces' cut bonds. The insulator was melted and quenched between the faces by the learned potential PET-MAD, with every mass set to 25 u, under restraints that keep the channel whole, its back bonds free of anions, the anions apart and the film unpolarised. Then r²SCAN relaxed it for up to about eight steps at one k-point, with the channel's inner planes held, and lined up the two sides by the potentials at their atoms. The insulator's edges are medians over 6 cells of the glass alone, which PET-MAD quenched and r²SCAN relaxed. They are from PBE0 with 1/ε∞ of exact exchange, in one snapshot of PET-MAD's zero-point and 300 K vibrations. The channel's edges are HSE06's at r²SCAN's lattice, with the valence edge raised as spin–orbit coupling raises r²SCAN's. The code is our DFT code, but for the channel's lattice and spin–orbit shift and the glass's ε∞, which are VASP's.", "check_against_measurements": {"summary": "This method failed its check, against internal photoemission from one group on 12 channels and photoemission from seven groups on silicon. Between channels, a change in the insulator's conduction edge over the channel's valence edge was 0.68 eV off (root mean square), where 0.5 was allowed and predicting no change gives 0.70. A change of insulator was 0.69 eV off for electrons, against 0.64, and 0.87 for holes, against 0.92. Without silica, both were about twice as far off as predicting no change. Against internal photoemission, the conduction edges of insulators other than silica lay 0.5 eV too low on silicon, on average, and 0.5 eV too high on germanium. Barriers for holes were 0.7 eV too high on average, and Al₂O₃'s and HfO₂'s on silicon 0.9 to 2.3 eV too high. Nine of the alloy channels weren't compared, SiGe among them. The channel's gap, which the barrier for electrons subtracts, is unchecked, as are the density, the permittivity and the bonds.", "properties": {}}, "known_limit": "Where our DFT code holds a lanthanide's 4f shell in the core, it uses pslibrary's PAW files with an added f projector. That projector was set by agreement with VASP, so a repeat in VASP isn't wholly independent.", "caveats": ["The potential feels no long-range field, and it sets where the ions near the interface end up, and so the interface's dipole. Melting eight pairs again in r²SCAN moved their mean barriers by up to 0.7 eV, and the standard errors leave that out.", "A stack has a gap if r²SCAN gives it over 0.3 eV at its one k-point. The others are averaged in, and the mean is unsound if they are the majority.", "The learned potential treated Tb as Y. DFT has Tb with its 4f shell in the core, so the edges leave out any 4f levels.", "By our own rule, a cell is partly crystallised if its cations' strongest Bragg peak is over half a perfect crystal's. Glassy ones have 0.15 to 0.4 of it, and some lie between.", "The hybrid's gaps of these glasses can miss those of real films by about 2 eV either way. Silica's is 9.9 eV against a measured 8.9 (Afanas'ev and Stesmans, 2000)."], "this_stack": {"electron_barrier_ev": 2.531, "hole_barrier_ev": 3.393, "r2scan_gap_at_one_k_point_ev": 1.782}, "mean_of_all_stacks": {"electron_barrier_ev": 2.703, "hole_barrier_ev": 3.222, "percent_with_a_gap": 100.0}, "partly_crystallised": false, "strongest_bragg_peak_of_the_cations": 0.183, "mean_atom_of_the_channel_faces": {"bonds_to_insulator_anions": 2.0, "bonds_to_insulator_cations": 0.0, "bonds_along_the_face": 0.0, "share_with_under_four_bonds": 0.0}, "largest_force_left_ev_angstrom": 0.551, "quench_ps": 14.4, "structure_from_learned_potential": {"lattice_angstrom": [[11.336, 0.0, 0.0], [0.0, 11.336, 0.0], [0.0, 0.0, 32.723]], "sites_fractional": [["Ga", 0.0223, 0.0243, 0.4229], ["Ga", 0.2246, 0.2336, 0.4359], ["Ga", 0.0262, 0.5304, 0.4388], ["Ga", 0.2374, 0.7337, 0.4374], ["Ga", 0.5191, 0.0356, 0.436], ["Ga", 0.7306, 0.225, 0.4301], ["Ga", 0.5282, 0.5192, 0.4259], ["Ga", 0.7245, 0.7256, 0.4421], ["As", 0.1208, 0.3793, 0.3933], ["As", 0.3736, 0.133, 0.3919], ["As", 0.1353, 0.8728, 0.3896], ["As", 0.3753, 0.6291, 0.3905], ["As", 0.6364, 0.3759, 0.3862], ["As", 0.8713, 0.1246, 0.3852], ["As", 0.6217, 0.8745, 0.3962], ["As", 0.8743, 0.6298, 0.3951], ["Ga", 0.9996, 0.2552, 0.3467], ["Ga", 0.2559, 0.0024, 0.347], ["Ga", 0.9986, 0.7526, 0.3483], ["Ga", 0.2512, 0.4982, 0.3481], ["Ga", 0.4998, 0.2548, 0.3467], ["Ga", 0.7474, 0.992, 0.3471], ["Ga", 0.5006, 0.7547, 0.3481], ["Ga", 0.7591, 0.5048, 0.3466], ["As", 0.125, 0.125, 0.3031], ["As", 0.375, 0.375, 0.3031], ["As", 0.125, 0.625, 0.3031], ["As", 0.375, 0.875, 0.3031], ["As", 0.625, 0.125, 0.3031], ["As", 0.875, 0.375, 0.3031], ["As", 0.625, 0.625, 0.3031], ["As", 0.875, 0.875, 0.3031], ["Ga", 0.0, 0.0, 0.2598], ["Ga", 0.25, 0.25, 0.2598], ["Ga", 0.0, 0.5, 0.2598], ["Ga", 0.25, 0.75, 0.2598], ["Ga", 0.5, 0.0, 0.2598], ["Ga", 0.75, 0.25, 0.2598], ["Ga", 0.5, 0.5, 0.2598], ["Ga", 0.75, 0.75, 0.2598], ["As", 0.125, 0.375, 0.2165], ["As", 0.375, 0.125, 0.2165], ["As", 0.125, 0.875, 0.2165], ["As", 0.375, 0.625, 0.2165], ["As", 0.625, 0.375, 0.2165], ["As", 0.875, 0.125, 0.2165], ["As", 0.625, 0.875, 0.2165], ["As", 0.875, 0.625, 0.2165], ["Ga", 0.0, 0.25, 0.1732], ["Ga", 0.25, 0.0, 0.1732], ["Ga", 0.0, 0.75, 0.1732], ["Ga", 0.25, 0.5, 0.1732], ["Ga", 0.5, 0.25, 0.1732], ["Ga", 0.75, 0.0, 0.1732], ["Ga", 0.5, 0.75, 0.1732], ["Ga", 0.75, 0.5, 0.1732], ["As", 0.125, 0.125, 0.1299], ["As", 0.375, 0.375, 0.1299], ["As", 0.125, 0.625, 0.1299], ["As", 0.375, 0.875, 0.1299], ["As", 0.625, 0.125, 0.1299], ["As", 0.875, 0.375, 0.1299], ["As", 0.625, 0.625, 0.1299], ["As", 0.875, 0.875, 0.1299], ["Ga", 0.9996, 0.9988, 0.088], ["Ga", 0.2522, 0.2534, 0.0861], ["Ga", 0.0017, 0.4931, 0.0895], ["Ga", 0.2551, 0.7481, 0.0876], ["Ga", 0.5006, 0.003, 0.086], ["Ga", 0.7574, 0.2467, 0.0857], ["Ga", 0.4996, 0.5014, 0.085], ["Ga", 0.7458, 0.7551, 0.0862], ["As", 0.125, 0.3788, 0.0432], ["As", 0.3828, 0.1365, 0.0414], ["As", 0.1341, 0.8821, 0.0477], ["As", 0.3713, 0.6293, 0.0398], ["As", 0.6363, 0.379, 0.0437], ["As", 0.8824, 0.1159, 0.0416], ["As", 0.6238, 0.8843, 0.0406], ["As", 0.8803, 0.6223, 0.0511], ["Ga", 0.024, 0.2316, 0.0014], ["Ga", 0.2505, 0.0082, 0.003], ["Ga", 0.0194, 0.7344, 0.0127], ["Ga", 0.2137, 0.5318, 0.9995], ["Ga", 0.5405, 0.2377, 1.0], ["Ga", 0.7467, 0.0107, 0.9941], ["Ga", 0.4602, 0.7958, 0.0016], ["Ga", 0.752, 0.5232, 0.0042], ["O", 0.8479, 0.2999, 0.4584], ["B", 0.7315, 0.5371, 0.6864], ["O", 0.6209, 0.6083, 0.4641], ["B", 0.6061, 0.6727, 0.9495], ["O", 0.2962, 0.4492, 0.7586], ["O", 0.8013, 0.4465, 0.8346], ["O", 0.9149, 0.2732, 0.7903], ["O", 0.5155, 0.9673, 0.6684], ["O", 0.3468, 0.1806, 0.5696], ["Tb", 0.0655, 0.8338, 0.5846], ["O", 0.1798, 0.2842, 0.6532], ["B", 0.3817, 0.3818, 0.486], ["O", 0.7605, 0.0795, 0.6342], ["O", 0.107, 0.808, 0.6996], ["Tb", 0.2635, 0.6557, 0.6933], ["Tb", 0.622, 0.7445, 0.8065], ["O", 0.655, 0.5828, 0.6629], ["Tb", 0.8067, 0.5389, 0.8924], ["O", 0.7082, 0.0544, 0.8766], ["B", 0.5936, 0.2898, 0.6111], ["Tb", 0.6268, 0.204, 0.9114], ["Tb", 0.4353, 0.9143, 0.9104], ["O", 0.1931, 0.4826, 0.6758], ["O", 0.1158, 0.1244, 0.4569], ["O", 0.8442, 0.4711, 0.9612], ["O", 0.6751, 0.5486, 0.7902], ["O", 0.0547, 0.4437, 0.7518], ["O", 0.6691, 0.9959, 0.573], ["O", 0.7111, 0.6279, 0.5618], ["O", 0.2494, 0.4265, 0.9572], ["O", 0.1402, 0.2167, 0.904], ["Tb", 0.3243, 0.8249, 0.8137], ["Tb", 0.3651, 0.761, 0.5899], ["O", 0.1177, 0.4937, 0.5511], ["O", 0.9566, 0.8444, 0.8257], ["O", 0.763, 0.415, 0.5128], ["O", 0.2059, 0.6882, 0.5633], ["O", 0.9091, 0.1517, 0.5576], ["B", 0.2229, 0.3966, 0.6475], ["O", 0.004, 0.5663, 0.896], ["B", 0.6911, 0.0842, 0.6012], ["O", 0.906, 0.8302, 0.9919], ["O", 0.0008, 0.6592, 0.5639], ["O", 0.1534, 0.1308, 0.9705], ["Tb", 0.17, 0.3155, 0.7234], ["O", 0.807, 0.4926, 0.7093], ["O", 0.3251, 0.8125, 0.4753], ["O", 0.3365, 0.4167, 0.8918], ["O", 0.5124, 0.0867, 0.7541], ["O", 0.4417, 0.9923, 0.4847], ["B", 0.1359, 0.8593, 0.6635], ["Tb", 0.0606, 0.8445, 0.7638], ["O", 0.7545, 0.8558, 0.6935], ["B", 0.8347, 0.989, 0.7609], ["O", 0.4153, 0.6892, 0.6527], ["O", 0.1554, 0.9848, 0.5618], ["O", 0.8069, 0.9454, 0.9453], ["O", 0.5206, 0.7615, 0.9493], ["Tb", 0.8927, 0.9685, 0.8784], ["B", 0.9738, 0.243, 0.5723], ["B", 0.7168, 0.8325, 0.7319], ["B", 0.1146, 0.6113, 0.5577], ["O", 0.1303, 0.6349, 0.4601], ["Tb", 0.8767, 0.4657, 0.7732], ["O", 0.6511, 0.6394, 0.9861], ["O", 0.6293, 0.7524, 0.7372], ["O", 0.2238, 0.7194, 0.7647], ["B", 0.4175, 0.9979, 0.6466], ["B", 0.2924, 0.485, 0.9234], ["O", 0.8895, 0.8459, 0.614], ["O", 0.1211, 0.6538, 0.9783], ["O", 0.9319, 0.3438, 0.5889], ["Tb", 0.5904, 0.4896, 0.5257], ["Tb", 0.143, 0.7267, 0.9115], ["B", 0.8935, 0.8598, 0.9524], ["B", 0.3756, 0.429, 0.7273], ["Tb", 0.0879, 0.2433, 0.8364], ["O", 0.307, 0.6038, 0.9224], ["O", 0.8088, 0.0888, 0.7814], ["O", 0.4237, 0.5191, 0.7058], ["O", 0.5659, 0.3001, 0.6519], ["B", 0.3972, 0.8812, 0.4968], ["O", 0.9399, 0.9563, 0.4663], ["O", 0.1584, 0.6282, 0.8533], ["Tb", 0.8864, 0.9671, 0.6633], ["B", 0.9052, 0.733, 0.8213], ["O", 0.2833, 0.309, 0.4835], ["O", 0.6117, 0.1788, 0.5931], ["O", 0.6326, 0.6196, 0.9132], ["Tb", 0.467, 0.565, 0.8776], ["Tb", 0.4786, 0.0525, 0.5523], ["O", 0.9365, 0.8911, 0.5323], ["O", 0.3535, 0.9062, 0.9758], ["B", 0.6859, 0.4802, 0.824], ["O", 0.4835, 0.9002, 0.788], ["O", 0.9428, 0.4703, 0.4849], ["Tb", 0.0405, 0.071, 0.5196], ["O", 0.5843, 0.8873, 0.8638], ["B", 0.6229, 0.9983, 0.8534], ["O", 0.6275, 0.1348, 0.4583], ["B", 0.8462, 0.3926, 0.4831], ["Tb", 0.215, 0.1077, 0.6105], ["Tb", 0.4817, 0.4864, 0.639], ["O", 0.5771, 0.0621, 0.8215], ["O", 0.8047, 0.7053, 0.843], ["O", 0.1988, 0.9645, 0.7838], ["O", 0.9312, 0.2743, 0.9589], ["O", 0.5063, 0.6072, 0.5783], ["Tb", 0.9078, 0.4939, 0.5531], ["O", 0.347, 0.0854, 0.6627], ["Tb", 0.5781, 0.7823, 0.6704], ["B", 0.0774, 0.5399, 0.8647], ["O", 0.7758, 0.3342, 0.9145], ["B", 0.8515, 0.3546, 0.946], ["O", 0.7552, 0.8928, 0.7667], ["O", 0.0317, 0.0385, 0.9172], ["O", 0.1549, 0.1732, 0.7694], ["O", 0.6018, 0.4541, 0.8526], ["B", 0.2026, 0.0842, 0.7942], ["O", 0.3055, 0.4232, 0.6175], ["O", 0.0993, 0.2274, 0.5663], ["O", 0.7984, 0.8016, 0.4886], ["O", 0.928, 0.9732, 0.7356], ["O", 0.463, 0.3983, 0.4568], ["O", 0.2833, 0.8415, 0.881], ["O", 0.9597, 0.6585, 0.7921], ["O", 0.2355, 0.1186, 0.8321], ["O", 0.9568, 0.8143, 0.9205], ["B", 0.8928, 0.8783, 0.4928], ["O", 0.0794, 0.439, 0.8417], ["O", 0.3913, 0.9559, 0.6082], ["O", 0.4526, 0.6826, 0.8286], ["O", 0.4476, 0.1048, 0.9085], ["B", 0.5221, 0.0163, 0.7866], ["O", 0.6144, 0.7692, 0.6039], ["O", 0.4021, 0.4334, 0.5235], ["B", 0.6119, 0.6655, 0.5827], ["Tb", 0.163, 0.5517, 0.7898], ["O", 0.5891, 0.3886, 0.5878], ["O", 0.497, 0.3051, 0.9515], ["Tb", 0.4931, 0.1653, 0.6972], ["O", 0.0878, 0.9631, 0.6487], ["O", 0.6485, 0.1308, 0.9747], ["B", 0.1012, 0.1257, 0.9276], ["Tb", 0.3268, 0.2452, 0.9251], ["O", 0.3778, 0.3129, 0.7143], ["O", 0.9424, 0.1156, 0.8358], ["Tb", 0.7704, 0.8325, 0.5645], ["B", 0.8871, 0.1632, 0.8016], ["O", 0.4334, 0.8575, 0.5363], ["Tb", 0.2523, 0.3509, 0.5551], ["O", 0.2052, 0.7915, 0.638]]}, "structure_after_r2scan": {"lattice_angstrom": [[11.336, 0.0, 0.0], [0.0, 11.336, 0.0], [0.0, 0.0, 32.723]], "sites_fractional": [["Ga", 0.0224, 0.017, 0.4227], ["Ga", 0.216, 0.2303, 0.4345], ["Ga", 0.0155, 0.5231, 0.4375], ["Ga", 0.234, 0.7203, 0.4356], ["Ga", 0.5125, 0.0277, 0.4344], ["Ga", 0.7357, 0.2102, 0.4319], ["Ga", 0.5274, 0.511, 0.4258], ["Ga", 0.715, 0.7233, 0.4401], ["As", 0.1146, 0.3762, 0.392], ["As", 0.3692, 0.1317, 0.3919], ["As", 0.1357, 0.8671, 0.3897], ["As", 0.3731, 0.6178, 0.3897], ["As", 0.6408, 0.3683, 0.3886], ["As", 0.8731, 0.1191, 0.3844], ["As", 0.6157, 0.8708, 0.3945], ["As", 0.8692, 0.6295, 0.3948], ["Ga", 0.9974, 0.2526, 0.3458], ["Ga", 0.2538, 0.0, 0.3469], ["Ga", 0.9968, 0.7508, 0.3483], ["Ga", 0.2469, 0.4938, 0.3472], ["Ga", 0.4995, 0.2531, 0.3475], ["Ga", 0.7436, 0.9892, 0.3467], ["Ga", 0.4962, 0.7492, 0.3476], ["Ga", 0.7567, 0.5023, 0.3469], ["As", 0.125, 0.125, 0.3031], ["As", 0.375, 0.375, 0.3031], ["As", 0.125, 0.625, 0.3031], ["As", 0.375, 0.875, 0.3031], ["As", 0.625, 0.125, 0.3031], ["As", 0.875, 0.375, 0.3031], ["As", 0.625, 0.625, 0.3031], ["As", 0.875, 0.875, 0.3031], ["Ga", 0.0, 0.0, 0.2598], ["Ga", 0.25, 0.25, 0.2598], ["Ga", 0.0, 0.5, 0.2598], ["Ga", 0.25, 0.75, 0.2598], ["Ga", 0.5, 0.0, 0.2598], ["Ga", 0.75, 0.25, 0.2598], ["Ga", 0.5, 0.5, 0.2598], ["Ga", 0.75, 0.75, 0.2598], ["As", 0.125, 0.375, 0.2165], ["As", 0.375, 0.125, 0.2165], ["As", 0.125, 0.875, 0.2165], ["As", 0.375, 0.625, 0.2165], ["As", 0.625, 0.375, 0.2165], ["As", 0.875, 0.125, 0.2165], ["As", 0.625, 0.875, 0.2165], ["As", 0.875, 0.625, 0.2165], ["Ga", 0.0, 0.25, 0.1732], ["Ga", 0.25, 0.0, 0.1732], ["Ga", 0.0, 0.75, 0.1732], ["Ga", 0.25, 0.5, 0.1732], ["Ga", 0.5, 0.25, 0.1732], ["Ga", 0.75, 0.0, 0.1732], ["Ga", 0.5, 0.75, 0.1732], ["Ga", 0.75, 0.5, 0.1732], ["As", 0.125, 0.125, 0.1299], ["As", 0.375, 0.375, 0.1299], ["As", 0.125, 0.625, 0.1299], ["As", 0.375, 0.875, 0.1299], ["As", 0.625, 0.125, 0.1299], ["As", 0.875, 0.375, 0.1299], ["As", 0.625, 0.625, 0.1299], ["As", 0.875, 0.875, 0.1299], ["Ga", 0.9985, 0.9995, 0.0874], ["Ga", 0.2517, 0.2533, 0.0854], ["Ga", 0.9999, 0.494, 0.0886], ["Ga", 0.2567, 0.7464, 0.0875], ["Ga", 0.5001, 0.0025, 0.085], ["Ga", 0.7564, 0.2486, 0.0849], ["Ga", 0.4996, 0.501, 0.0846], ["Ga", 0.7443, 0.7571, 0.0863], ["As", 0.1216, 0.3759, 0.0417], ["As", 0.3822, 0.1368, 0.0398], ["As", 0.1351, 0.8804, 0.0481], ["As", 0.3704, 0.6263, 0.0383], ["As", 0.6351, 0.3816, 0.0414], ["As", 0.8775, 0.1142, 0.0403], ["As", 0.6228, 0.8832, 0.0386], ["As", 0.878, 0.6265, 0.0499], ["Ga", 0.0192, 0.2271, 0.9996], ["Ga", 0.2512, 0.002, 0.0026], ["Ga", 0.021, 0.7365, 0.0119], ["Ga", 0.2108, 0.5294, 0.9981], ["Ga", 0.5395, 0.239, 0.9972], ["Ga", 0.739, 0.0161, 0.9913], ["Ga", 0.4599, 0.7912, 0.9998], ["Ga", 0.7557, 0.5232, 0.0022], ["O", 0.8468, 0.2606, 0.4706], ["B", 0.677, 0.5211, 0.6971], ["O", 0.6129, 0.6084, 0.4622], ["B", 0.5966, 0.6653, 0.9381], ["O", 0.2553, 0.4383, 0.7553], ["O", 0.7792, 0.4511, 0.8468], ["O", 0.8854, 0.2692, 0.796], ["O", 0.464, 0.9493, 0.6668], ["O", 0.313, 0.1874, 0.5659], ["Tb", 0.0358, 0.8477, 0.5778], ["O", 0.1373, 0.285, 0.6487], ["B", 0.3679, 0.3935, 0.4856], ["O", 0.7109, 0.0645, 0.6365], ["O", 0.0612, 0.8054, 0.6927], ["Tb", 0.2243, 0.6545, 0.689], ["Tb", 0.5984, 0.7433, 0.8125], ["O", 0.6176, 0.5676, 0.6683], ["Tb", 0.8056, 0.561, 0.9023], ["O", 0.7004, 0.0644, 0.8734], ["B", 0.5559, 0.2814, 0.6092], ["Tb", 0.6146, 0.2241, 0.9055], ["Tb", 0.4273, 0.9107, 0.9084], ["O", 0.1499, 0.4815, 0.6728], ["O", 0.1058, 0.1247, 0.4563], ["O", 0.8698, 0.4651, 0.9664], ["O", 0.6163, 0.5334, 0.8122], ["O", 0.0112, 0.4384, 0.7495], ["O", 0.6315, 0.9878, 0.5722], ["O", 0.6862, 0.6237, 0.5606], ["O", 0.2411, 0.4264, 0.9549], ["O", 0.1324, 0.1925, 0.9011], ["Tb", 0.2933, 0.8208, 0.8126], ["Tb", 0.3365, 0.7557, 0.5874], ["O", 0.0867, 0.5098, 0.5475], ["O", 0.9417, 0.8425, 0.8225], ["O", 0.7437, 0.4099, 0.5093], ["O", 0.1758, 0.705, 0.5556], ["O", 0.8824, 0.1548, 0.57], ["B", 0.1811, 0.3976, 0.6442], ["O", 0.0034, 0.5621, 0.8959], ["B", 0.6496, 0.073, 0.6018], ["O", 0.9151, 0.8392, 0.9901], ["O", 0.9708, 0.6811, 0.5479], ["O", 0.1515, 0.1173, 0.968], ["Tb", 0.126, 0.3103, 0.7202], ["O", 0.7384, 0.474, 0.7242], ["O", 0.3335, 0.794, 0.4709], ["O", 0.3104, 0.3948, 0.8879], ["O", 0.4884, 0.0776, 0.7527], ["O", 0.4327, 0.9826, 0.4826], ["B", 0.0996, 0.8568, 0.6576], ["Tb", 0.0335, 0.8441, 0.7586], ["O", 0.7231, 0.8464, 0.6941], ["B", 0.8111, 0.9849, 0.7612], ["O", 0.3827, 0.6817, 0.6505], ["O", 0.1154, 0.004, 0.5543], ["O", 0.7944, 0.9373, 0.944], ["O", 0.5164, 0.7527, 0.9473], ["Tb", 0.8761, 0.9593, 0.8778], ["B", 0.9419, 0.2571, 0.5755], ["B", 0.692, 0.8235, 0.7335], ["B", 0.0842, 0.6293, 0.5481], ["O", 0.1245, 0.6236, 0.4581], ["Tb", 0.8469, 0.4565, 0.7823], ["O", 0.6825, 0.6287, 0.9654], ["O", 0.6093, 0.7397, 0.7411], ["O", 0.1943, 0.7175, 0.757], ["B", 0.3731, 0.9905, 0.6435], ["B", 0.2784, 0.4741, 0.9185], ["O", 0.8612, 0.8402, 0.6107], ["O", 0.1226, 0.6553, 0.9766], ["O", 0.9012, 0.3625, 0.5884], ["Tb", 0.5669, 0.4852, 0.5239], ["Tb", 0.1351, 0.7227, 0.9102], ["B", 0.8816, 0.8517, 0.9512], ["B", 0.3349, 0.4186, 0.724], ["Tb", 0.082, 0.2385, 0.8368], ["O", 0.2969, 0.5913, 0.9123], ["O", 0.7947, 0.0786, 0.7857], ["O", 0.3838, 0.5094, 0.7031], ["O", 0.5288, 0.2936, 0.6499], ["B", 0.3917, 0.8696, 0.4944], ["O", 0.9255, 0.9509, 0.4629], ["O", 0.1379, 0.6332, 0.8475], ["Tb", 0.853, 0.9589, 0.6613], ["B", 0.8877, 0.7326, 0.8196], ["O", 0.2734, 0.3188, 0.4797], ["O", 0.5735, 0.1695, 0.5921], ["O", 0.5984, 0.6175, 0.8994], ["Tb", 0.4484, 0.5311, 0.8645], ["Tb", 0.4442, 0.0502, 0.5502], ["O", 0.8926, 0.9188, 0.531], ["O", 0.3525, 0.9, 0.9743], ["B", 0.6588, 0.4509, 0.8393], ["O", 0.4569, 0.8996, 0.7912], ["O", 0.9265, 0.4556, 0.4818], ["Tb", 0.9896, 0.0966, 0.5165], ["O", 0.5854, 0.8902, 0.8628], ["B", 0.6147, 0.0046, 0.8519], ["O", 0.625, 0.1216, 0.4565], ["B", 0.8353, 0.3726, 0.4848], ["Tb", 0.1763, 0.1175, 0.6057], ["Tb", 0.4467, 0.4801, 0.6369], ["O", 0.5604, 0.0633, 0.8202], ["O", 0.7912, 0.7063, 0.8427], ["O", 0.1737, 0.961, 0.7763], ["O", 0.9321, 0.2633, 0.955], ["O", 0.4827, 0.6023, 0.578], ["Tb", 0.8796, 0.508, 0.5492], ["O", 0.3081, 0.0831, 0.6587], ["Tb", 0.5444, 0.7714, 0.6731], ["B", 0.0655, 0.5407, 0.8615], ["O", 0.7641, 0.3481, 0.9214], ["B", 0.8548, 0.3532, 0.9483], ["O", 0.7321, 0.889, 0.7668], ["O", 0.0287, 0.0123, 0.917], ["O", 0.1209, 0.1683, 0.7659], ["O", 0.5812, 0.3791, 0.8603], ["B", 0.1785, 0.0793, 0.788], ["O", 0.2661, 0.4258, 0.6149], ["O", 0.0629, 0.2475, 0.5608], ["O", 0.7792, 0.8027, 0.4867], ["O", 0.8972, 0.9744, 0.7325], ["O", 0.471, 0.3989, 0.464], ["O", 0.2679, 0.8434, 0.8798], ["O", 0.9344, 0.6556, 0.7895], ["O", 0.2245, 0.1114, 0.8243], ["O", 0.9274, 0.7912, 0.9182], ["B", 0.8673, 0.8862, 0.4909], ["O", 0.0593, 0.4405, 0.838], ["O", 0.3504, 0.9541, 0.604], ["O", 0.4204, 0.6805, 0.8259], ["O", 0.436, 0.1009, 0.908], ["B", 0.4991, 0.0139, 0.7873], ["O", 0.5949, 0.7572, 0.6073], ["O", 0.3679, 0.4597, 0.5208], ["B", 0.5887, 0.6583, 0.5838], ["Tb", 0.1267, 0.5527, 0.7843], ["O", 0.5514, 0.3779, 0.5847], ["O", 0.4856, 0.3081, 0.9503], ["Tb", 0.4553, 0.1556, 0.6956], ["O", 0.0571, 0.9626, 0.6424], ["O", 0.645, 0.1358, 0.9712], ["B", 0.0965, 0.1033, 0.9262], ["Tb", 0.3139, 0.2343, 0.9297], ["O", 0.3365, 0.3028, 0.7106], ["O", 0.9379, 0.108, 0.8371], ["Tb", 0.7387, 0.8291, 0.5617], ["B", 0.871, 0.1553, 0.8058], ["O", 0.4173, 0.8503, 0.5352], ["Tb", 0.2205, 0.3623, 0.5504], ["O", 0.1727, 0.7888, 0.6334]]}, "definitions": "The barrier for holes is the channel's valence edge less the insulator's, and that for electrons is the insulator's conduction edge less the channel's. By our own rule, the glass's valence edge passes over one filled level for every 20 anions, which in oxides usually puts it 0.2 to 0.7 eV under the highest, and with nitrogen can put it further. Its conduction edge passes over up to as many empty levels that are spread over fewer than ten atoms.", "run_times": ["r²SCAN and HSE06 on the channel's crystal in our DFT code (8 atoms): 46 s on 16 vCPUs (Intel Xeon).", "melt, quench and vibrations of the glass with PET-MAD, 6 runs (110 atoms): 1,417 to 1,731 s each on 4 vCPUs (Intel Xeon).", "r²SCAN relaxation of the glass in our DFT code, 6 runs (110 atoms): 133 to 554 s each on 16 vCPUs (AMD EPYC, Intel Xeon).", "levels of the glass in our DFT code, once with HSE06 and twice with dielectric-dependent PBE0, 6 runs (110 atoms): 217 to 412 s each on 16 vCPUs (AMD EPYC).", "melt and quench of the insulator on the channel with PET-MAD, 10 runs (240 atoms): 623 to 1,440 s each on 16 vCPUs (AMD EPYC, Intel Xeon).", "r²SCAN relaxation of the stack in our DFT code, 10 runs (240 atoms): 239 to 449 s each on 16 vCPUs (AMD EPYC)."]}